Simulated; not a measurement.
{"property": "capture of carriers at a defect's level", "host": "Hf₀.₅Zr₀.₅O₂ in hafnia's polar orthorhombic form, with Hf and Zr in alternate (001) planes", "formula": "HfZrO4", "space_group": "Pc", "defect": "N on a site of O next to Ti on a site of Hf", "symbol": "N_O–Ti_Hf", "level": "(-2/-3)", "lies_on": "site 3 of O's 4 kinds (2 Hf and 2 Zr at a mean 2.19 Å in the crystal)", "series": ["Capture at the levels of N_O–Ti_Hf in Hf₀.₅Zr₀.₅O₂ in hafnia's polar orthorhombic form, with Hf and Zr in alternate (001) planes", "Capture at the (-2/-3) level of N_O in Hf₀.₅Zr₀.₅O₂ in hafnia's polar orthorhombic form, with Hf and Zr in alternate (001) planes, alone and with a neighbouring defect", "Capture at the (-2/-3) level of Ti_Hf in Hf₀.₅Zr₀.₅O₂ in hafnia's polar orthorhombic form, with Hf and Zr in alternate (001) planes, alone and with a neighbouring defect"], "method": "Every value is calculated by DFT, and not measured, in our plane-wave PAW DFT code. Each is under its method's name: the screened hybrid HSE06; DD-r²SCAN, which is r²SCAN with a share of 1/ε∞ = 0.205 of unscreened exact exchange; the middle-range hybrid HISS; or plain r²SCAN, whose gap is too narrow. The cell has 144 sites, on r²SCAN's lattice, with one mean-value k-point and smooth cutoffs centred on 510 eV (HSE06 and HISS) and 540 eV (DD-r²SCAN and r²SCAN). Each charge's start came from a search of many sites, shapes and spins in r²SCAN and HSE06, on an earlier build. HSE06 relaxed those starts. To find two states that a downhill path joins, one charge's structure is then given the other charge and relaxed. Each method relaxed both states at those spins, and followed each along the line through the minima, with closed shells kept unpolarised. Lower electronic states were searched for at both minima's structures, and not at the other points. The points take a looser SCF tolerance than the default, which moved a test's energy by under 0.2 meV. Where the carrier leaves its orbital on the defect, the difference of the two curves is extended as a straight line. Levels have Kumagai and Oba's correction (Phys. Rev. B 89, 195205), and count from that method's own band edges. The ions beyond the cell are added, as a second vibration that a point charge displaces, to the relaxation energies, Huang–Rhys factors, light, barriers and cross-sections. Cross-sections follow Alkauskas, Yan and Van de Walle (Phys. Rev. B 90, 075202), on each method's anharmonic curves. All take HSE06's electron–phonon coupling with the bands within 26 meV of the edge, uncorrected for the cell's charge, and a point charge's Sommerfeld factor at HSE06's harmonic mean mass. That analysis is by our own code. There is no spin–orbit coupling, dispersion term, vibrational entropy or narrowing of the gap by vibrations.", "lab_check": {"result": "This kind missed most of the marks that were set before it was compared with measurements. Only its levels passed. The figures are HSE06's, mostly for Si, Ge and GaN, and no gate oxide or silicon nitride was checked.", "levels": "Passed in HSE06 and DD-r²SCAN, and missed in the other two. 55 of 57 were found, and missed by 0.13 eV on average (10% of the gap), and by up to 0.67. DD-r²SCAN's missed by 0.13, HISS's by 0.18 and r²SCAN's by 0.28. Differences within a host missed by 0.14 eV, which is 90% of their mean size, though those over 0.2 eV had the right sign in 93% of pairs. The only three in oxides (Ga₂O₃ and ZnO) were all about 0.4 eV too shallow (34 to 71% of their depth). HSE06's gaps of GaN and AlN are 8% too narrow, and the other hybrids' 5 to 16% too wide. Oxides' gaps may be further off.", "relaxation_energies": "Missed. 20 were too large by 0.17 eV on average (53% of the measured mean), as an offset and not a factor, and the other hybrids' were larger still. In GaN about 0.07 eV of that comes from how the measured ones are defined. Changes within a host were good to 28%, and those over 0.1 eV had the right sign in 96% of pairs. Ten phonon energies were 37% too low, largely as they leave out the ions beyond the cell.", "light": "Missed. All 16 energies were too low, by 0.45 eV on average (17%; DD-r²SCAN's missed by 12% and HISS's by 11%) and by up to 1.3 in ZnO, though changes over 0.2 eV within a host all had the right sign. Ten widths in GaN were within 11% on average, but their order was unreliable.", "cross_sections": "Missed badly. 30 of 44 got a value. The 16 that release under three times their relaxation energy were off by a median factor of 10, and by up to 10⁵. The other 14 were off by a median factor of about 6,000, and by up to 10¹⁰ or more, nearly all too low, as were all 7 at attractive centres.", "barriers": "Missed. The cross-sections' own had a value for only 11, which missed by 0.02 eV on average, or as much as their size. Of the 16 classical barriers on the curves, 8 were under 0.1 eV, and the rest were 0.12 to 2.3 eV. So a high barrier or a small cross-section here doesn't show that the real capture is slow."}, "known_error": "A random sample, of 69 levels of 25 defects, was repeated in HSE06 in a cell about twice as large, at one k-point. In gaps over 2 eV the levels moved by 0.3% of the gap on average, the relaxation energies by 1.5% of their mean and the barriers by 5% of theirs. In narrower gaps those were 1.3%, 7% and 27%, the last mostly in a few cases. Cross-sections typically moved under twofold, but at worst by over 10⁵ (in Ge). By the later, fuller set of those repeats, about one in nine distances between the minima, and one in seven Huang–Rhys factors, moved by 10% or more. Searching 26 crossings in all coordinates changed their barriers by about 20% of their mean, and lowered 5 by over 0.1 eV. In a small cell, VASP's HSE06 repeated 172 sums of the two relaxation energies to 0.3% of their mean in the wider gaps, and to 0.5% in the narrower. In one more it ended in another electronic state, and was 55% higher. A barrier that rests on an extended curve is rough. Searching 61 defects again, with three times the random moves, found a lower state at 7 of their 183 stable charges (4%).", "definitions": "Q is the mass-weighted distance along the straight line from the higher charge's minimum (x = 0) to the lower's (x = 1). A charge's relaxation energy is its energy at the other's structure above its own minimum. Its phonon energy is from the cell's curvature along Q about that minimum, and its Huang–Rhys factor counts the phonons in its relaxation. A barrier on the curves is the least classical energy at which the two states meet, with the carrier at its band's edge. Tunnelling or a crossing off the line can make a real activation energy far lower, and a repulsive centre's field adds to it. Marcus's is (released − λ)²/4λ, for the mean relaxation energy λ, where the two are within twofold. A capture is inverted if it releases more than the final charge's relaxation energy. Light's energies are vertical ones, between the level and that band's edge. They're given where they lie in the gap and both charges keep the carrier on the defect, and don't show that it glows. A width is at half height, for a Gaussian. It takes one vibration along the line for all those in the cell, and so is narrower than they would give wherever soft and stiff ones both take part. A cross-section is for direct capture by many phonons alone, into one final structure, and is the coefficient over √(3kT/m), with the density-of-states mass. It leaves out capture through excited or hydrogen-like states, other vibrations, Auger capture and light, so a real one can be far larger. The carrier is taken to be in its band, though many oxides trap holes by themselves. A host's atom between the sites, with an empty site beside it, has sometimes just swung aside by about 1 Å, with its bonds whole. A small v is a vacancy.", "notes_with_values_in_HSE06_unless_they_name_another_method": ["In this host HSE06 traps a hole with no defect, about 0.35 eV from its band's edge. So a defect binds one only by as much as its level is deeper than that.", "Some of these results are doubtful; see the notes after them."], "band_gap_eV": {"HSE06": 5.62, "DD-r²SCAN": 6.33, "HISS": 6.49, "r²SCAN": 4.47}, "level_above_valence_band_eV": {"HSE06": 5.45, "DD-r²SCAN": 5.75, "HISS": 6.04, "r²SCAN": 4.55}, "distance_between_the_minima_u½Å": {"HSE06": 1.47, "DD-r²SCAN": 1.56, "HISS": 1.6, "r²SCAN": 1.27}, "longest_move_of_an_atom_Å": {"HSE06": 0.17, "DD-r²SCAN": 0.18, "HISS": 0.18, "r²SCAN": 0.15}, "part_of_each_relaxation_energy_from_ions_beyond_the_cell_eV": 0.29, "states": [{"charge": -2, "net_spin_μB": 1, "structure_in_HSE06": "One N lies on a 4-fold site of O, with 1 Ti at 2.05 Å, 2 Zr at 2.07 to 2.16 Å, 1 Hf at 2.18 Å and 3 O at 2.58 to 2.64 Å. One Ti lies on a 7-fold site of Hf, with 1 N at 2.05 Å and 6 O at 2.07 to 2.56 Å. Those two atoms are 2.05 Å apart.", "relaxation_energy_eV": {"HSE06": 0.9, "DD-r²SCAN": 0.96, "HISS": 1.05, "r²SCAN": 0.66}, "phonon_energy_meV": {"HSE06": 51, "DD-r²SCAN": 51, "HISS": 53, "r²SCAN": 45}, "Huang_Rhys_factor": {"HSE06": 15.0, "DD-r²SCAN": 17.0, "HISS": 18.0, "r²SCAN": 12.0}}, {"charge": -3, "net_spin_μB": 2, "structure_in_HSE06": "One N lies on a 4-fold site of O, with 2 Zr at 2.03 to 2.10 Å, 1 Hf at 2.09 Å, 1 Ti at 2.23 Å and 1 O at 2.61 Å. One Ti lies on a 7-fold site of Hf, with 6 O at 2.16 to 2.46 Å and 1 N at 2.23 Å. Those two atoms are 2.23 Å apart.", "relaxation_is_a_rough_one_from_an_extended_curve_in": "HSE06 and r²SCAN", "relaxation_energy_eV": {"HSE06": 0.8, "DD-r²SCAN": 0.87, "HISS": 1.0, "r²SCAN": 0.57}, "phonon_energy_meV": {"HSE06": 45, "DD-r²SCAN": 45, "HISS": 48, "r²SCAN": 39}, "Huang_Rhys_factor": {"HSE06": 15.0, "DD-r²SCAN": 16.0, "HISS": 18.0, "r²SCAN": 11.0}}], "electron_capture": {"reaction": "N_O–Ti_Hf(-2) + e⁻ → N_O–Ti_Hf(-3)", "centre": "repulsive", "energy_released_eV": {"HSE06": 0.17, "DD-r²SCAN": 0.58, "HISS": 0.45, "r²SCAN": -0.09}, "barrier_on_the_curves_eV": {"DD-r²SCAN": 0.03, "HISS": 0.08}, "Marcus's_barrier_eV": {"HSE06": 0.14, "DD-r²SCAN": 0.03, "HISS": 0.08, "r²SCAN": 0.2}, "absorbed_light_that_frees_the_carrier_eV": {"HSE06": 1.06, "DD-r²SCAN": 1.53, "HISS": 1.5, "r²SCAN": 0.58}, "no_cross_section": "No usable electron–phonon coupling was obtained."}, "hole_capture": {"reaction": "N_O–Ti_Hf(-3) + h⁺ → N_O–Ti_Hf(-2)", "centre": "attractive", "energy_released_eV": {"HSE06": 5.45, "DD-r²SCAN": 5.75, "HISS": 6.04, "r²SCAN": 4.55}, "barrier_on_the_curves_eV": {"HSE06": "over 2.5", "DD-r²SCAN": "over 2.5", "HISS": "over 2.5", "r²SCAN": "over 2.5"}, "Marcus's_barrier_eV": {"HSE06": "over 2.5", "DD-r²SCAN": "over 2.5", "HISS": "over 2.5", "r²SCAN": "over 2.5"}, "emitted_light_eV": {"HSE06": 4.56, "DD-r²SCAN": 4.8, "HISS": 4.99, "r²SCAN": 3.89}, "its_width_at_0_K_eV": {"HSE06": 0.54, "DD-r²SCAN": 0.55, "HISS": 0.58, "r²SCAN": 0.48}, "no_cross_section": "No usable electron–phonon coupling was obtained."}, "agreement_between_methods": {"the_level_lies": {"in the gap's upper half": "HSE06, DD-r²SCAN and HISS", "outside the gap": "r²SCAN"}, "the_lower_barrier_on_the_curves_is": {"the electron's": "HSE06, DD-r²SCAN, HISS and r²SCAN"}, "the_electron's_capture_is": {"not inverted": "HSE06, DD-r²SCAN, HISS and r²SCAN"}, "the_hole's_capture_is": {"inverted": "HSE06, DD-r²SCAN, HISS and r²SCAN"}, "range_of_λ_among_the_hybrids_as_percent_of_its_mean": 19}, "atoms_in_HSE06": {"orbital_that_takes_the_carrier": "By Löwdin's projections at x = 0.5 and one k-point, which can make like atoms differ, it has 82% on Ti1 (mostly d), and 1% on the half of the atoms that is furthest from the defect.", "bonds_and_near_distances_that_change_most_Å_from_-2_to_-3": ["N1–Ti1 2.049 → 2.228", "O1–Ti1 2.068 → 2.178", "Ti1–O3 2.128 → 2.229", "O6–Ti1 2.559 → 2.462", "Hf1–N1 2.178 → 2.089", "Zr3–O4 2.249 → 2.176"], "columns": "atom | place at x = 0, in Å from the defect's middle | move to x = 1, in Å | moments at x = 0 and 1, in μB | Bader charges likewise", "nearest_atoms": ["N1 | 0.45 -0.66 -0.64 | 0.11 -0.12 -0.07 | 0.00 0.03 | -1.73 -1.75", "Ti1 | -0.45 0.66 0.64 | -0.06 -0.02 -0.01 | 0.87 1.55 | 2.05 1.67", "Zr1 | -0.88 -1.63 -1.88 | 0.02 0.01 0.01 | 0.00 0.02 | 2.68 2.65", "O1 | -0.04 1.67 2.40 | 0.01 0.00 0.09 | 0.00 0.01 | -1.36 -1.36", "O2 | -1.50 2.31 -0.14 | -0.04 0.07 -0.02 | 0.01 0.02 | -1.37 -1.37", "O3 | 1.13 1.79 -0.21 | 0.02 0.03 -0.05 | 0.02 0.03 | -1.36 -1.37", "Zr2 | 1.65 0.63 -1.90 | -0.02 -0.02 0.01 | 0.01 0.03 | 2.69 2.67", "O4 | -1.98 -0.33 1.83 | -0.07 -0.01 0.05 | 0.01 0.02 | -1.38 -1.38", "Hf1 | 1.99 -1.64 0.55 | 0.01 0.00 -0.01 | 0.01 0.03 | 2.73 2.70", "O5 | 0.68 -0.73 1.93 | -0.01 -0.06 0.02 | 0.02 0.03 | -1.37 -1.38", "O6 | -2.30 -0.45 -0.75 | 0.03 0.02 0.02 | 0.01 0.01 | -1.36 -1.37", "O7 | 0.67 -0.69 -3.27 | -0.01 0.01 -0.04 | 0.00 0.00 | -1.39 -1.40", "O8 | 3.13 -0.30 -0.68 | 0.04 0.02 0.00 | 0.00 0.00 | -1.40 -1.40", "Zr3 | -3.54 0.65 3.11 | 0.00 -0.01 0.00 | 0.00 0.01 | 2.73 2.72"]}, "curves_in_HSE06": {"columns": "x | Q in u½Å | the cell's energy in eV above its own minimum, of N_O–Ti_Hf(-2) | of N_O–Ti_Hf(-3). Brackets mark a point that the curve leaves out, as one charge's electrons are changing their state there or before it, and a dash one that wasn't obtained.", "points": ["-1.83 | -2.70 | (2.544) | (2.989)", "-1.37 | -2.02 | 1.413 | (1.825)", "-0.92 | -1.36 | 0.616 | (1.051)", "-0.47 | -0.69 | 0.151 | (0.606)", "0.00 | 0.00 | 0.000 | (0.464)", "0.25 | 0.37 | 0.040 | 0.289", "0.50 | 0.74 | 0.159 | 0.130", "0.75 | 1.10 | 0.350 | 0.033", "1.00 | 1.47 | 0.609 | 0.000", "1.52 | 2.23 | 1.345 | 0.141", "2.06 | 3.04 | 2.398 | 0.597", "2.64 | 3.88 | 3.770 | 1.394", "3.25 | 4.78 | 5.523 | 2.591"]}, "host_crystal": {"primitive_cell_Å": ["0.0000 5.0511 0.0000", "-0.0077 0.0000 5.0781", "5.2654 0.0000 -0.0080"], "supercell_matrix": [[-2, 1, -1], [1, -2, -1], [-1, -2, 1]], "nearest_image_Å": 12.5, "means_over_directions_in_r²SCAN": {"optical_permittivity": 4.88, "static_permittivity": 23.6, "mean_longitudinal_optical_phonon_meV": 83}, "masses_of_one_band_and_valley_in_HSE06": {"electron": {"density_of_states": 1.8, "harmonic_mean": 1.8}, "hole": {"density_of_states": 2.5, "harmonic_mean": 1.7}}}, "notes_on_the_results": {"notes_with_values_in_HSE06_unless_they_name_another_method": ["This N_O–Ti_Hf(-2) lies 0.05 eV above the lowest that was found at that charge, which lies on site 4 of O's 4 kinds (2 Hf and 2 Zr at a mean 2.19 Å in the crystal). The level between the two charges' lowest states, which needs a change of site, is at 5.50 eV from the valence band's edge.", "In the search for starts this pair at -2 and -3 lay above its separated parts at every Fermi level, so there it isn't bound, and would last only while they can't move.", "In r²SCAN the level lies outside the gap, so one of the two charges would give up its carrier to a band.", "With no defect, this host traps electrons in HSE06, and this level is little deeper than that, if at all. "]}, "run_times": ["HSE06 relaxation and search for lower electronic states in our DFT code, 3 runs (144 atoms): 39 to 45 s each on one H100.", "HSE06 in our DFT code: both charges' relaxations, the points of both curves, and the searches for lower electronic states (144 atoms): 382 s on one H100.", "HSE06 relaxation of the perfect supercell, and band edges in the primitive cell, in our DFT code (144 atoms): 24 s on one H200.", "DD-r²SCAN in our DFT code: both charges' relaxations, the points of both curves, and the searches for lower electronic states (144 atoms): 464 s on one H100.", "DD-r²SCAN relaxation of the perfect supercell, and band edges in the primitive cell, in our DFT code (144 atoms): 24 s on one H200.", "HISS in our DFT code: both charges' relaxations, the points of both curves, and the searches for lower electronic states (144 atoms): 445 s on one H100.", "HISS relaxation of the perfect supercell, and band edges in the primitive cell, in our DFT code (144 atoms): 34 s on one H200.", "r²SCAN in our DFT code: both charges' relaxations, the points of both curves, and the searches for lower electronic states (144 atoms): 1,665 s on 32 vCPUs (AMD EPYC 9755).", "r²SCAN relaxation of the perfect supercell, and band edges in the primitive cell, in our DFT code (144 atoms): 17 s on 32 vCPUs (AMD EPYC)."]}